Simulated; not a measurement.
{"formula": "Ca4BiAsN", "space_group": "Cmcm", "property": "optical response and colour of a metal", "method": {"name": "r²SCAN+rVV10", "program": "dft", "known_error": "In our tests on 21 metals, its reflectance near 633 nm missed the measured one by 4 percentage points in the median, but by 19 to 28 in copper, TiN and AuAl₂, and in an earlier test by 38 in VN."}, "notes": ["The spectrum is that of independent particles, without local fields or spin–orbit coupling. The free electrons' damping isn't calculated, but taken as 0.1 eV. The transitions between bands are smeared by 0.1 eV, and their lifetimes, which would smooth peaks and dips, are left out.", "A reflectance is a flat surface's at normal incidence, and the colour is that of its mirror reflection in daylight. They and ε are means over polarisations. The film is free-standing and has that mean ε, and the sunlight is AM1.5G. The sphere is far smaller than the wavelength, and a value for a range is a mean over photon energy. The dip is the lowest clear local minimum from 390 to 750 nm, and its place is only rough.", "The lowest plasmon is taken as the first energy at which ε₁ rises through zero with an ε₂ under 2, or under 5 if that zero is sharp. The strongest peak of energy loss can lie far higher."], "structure": {"cell": {"a": 6.668, "b": 15.655, "c": 6.669}, "sites": [["Ca", "4c", 0, 0.0831, 0.25], ["Ca", "4c", 0, 0.4051, 0.25], ["Ca", "8d", 0.25, 0.25, 0], ["Bi", "4c", 0, 0.605, 0.25], ["As", "4c", 0, 0.8847, 0.25], ["N", "4c", 0, 0.2494, 0.25]], "relaxed_in": "r²SCAN+rVV10", "starting_structure": "a calculated one from the Alexandria database"}, "values": {"unscreened_plasma_energy_of_free_electrons_eV": 2.44, "least_unscreened_plasma_energy_over_polarisations_eV": 2.07, "polarisation_of_plasmon_and_onset": "along c", "lowest_plasmon_eV": 1.58, "interband_onset_eV": null, "width_of_clear_window_above_plasmon_eV": 1.1, "reflectance_percent": {"450 nm": 24, "550 nm": 15, "633 nm": 8, "650 nm": 7}, "permittivity_at_633_nm": {"ε1": 3.3, "ε2": 0.28}, "dip_in_reflectance": {"wavelength_nm": 680, "reflectance_percent": 4}, "interband_ε2": {"0.5 eV": 20, "0.75 eV": 11, "1 eV": 10, "1.25 eV": 5.6, "1.5 eV": 3.7, "2 eV": 0.18, "3 eV": 2.2, "5 eV": 9.3}, "colour_CIELAB": {"L*": 45, "a*": -4, "b*": -18, "C*": 18}, "sunlight_absorbed_by_an_opaque_piece_percent": 68, "daylight_through_a_10_nm_film_percent": 92, "width_of_hyperbolic_range_eV": 0.13, "absorption_of_a_small_sphere_in_water_um2_per_um3": {"400 to 700 nm": 1.7, "700 to 1350 nm": 19}, "mean_interband_ε2_from_800_to_2500_nm": 9.9}, "ground_state": {"method": "r²SCAN+rVV10", "program": "dft", "energy_above_hull_meV_per_atom": 102, "magnetic_order": "none"}, "notes_on_the_results": {"notes": ["The free electrons' plasma energy is 2.44 eV (2.6 along a, 2.1 along b and 2.6 along c). The plasmon is given for light polarised along c, where the crystal conducts best. With the transitions between bands, the lowest plasmon lies at 1.58 eV, where that polarisation's ε₁ rises through zero and ε₂, with the free electrons' part, is 0.84. By axis, the lowest plasmons are: 1.55 eV along a, 1.76 eV (a zero at 0.85 eV is too damped) along b and 1.58 eV along c.", "Up to 8 eV, the mean ε₂ of the transitions between bands has local peaks of 21 at 0.5 eV and 13 at 3.8 eV. For light polarised along c, the ε₂ of the transitions between bands is already over 1 at 0.3 eV, the lowest energy that is looked at, so no onset is given. But it falls under 1 higher up. Counting only energies below 5 eV, it stays there longest from 1.54 eV, and that stretch ends at 2.68 eV. It stays under 1 from the plasmon up to 2.68 eV, which is a clear window of 1.10 eV.", "At 633 nm, depending on the polarisation, it reflects 10% along a, 5% along b and 10% along c, a contrast of 5 points.", "Between 0.5 and 5 eV, a small sphere of it in water absorbs with its most prominent peak at 1.32 eV, where its cross-section for each volume is 38 μm² per μm³ and ε is −2.7 + 2.6i for the polarisation that absorbs most. By 5 eV that cross-section has risen further, to 51. The sphere's plasmon needs ε₁ near −3.5 and a small ε₂.", "From 1.60 eV to 1.73 eV the crystal is hyperbolic: ε₁ is negative for one polarisation and positive for another, and in both larger in size than ε₂. The loss matters least at 1.68 eV, where ε is 1.7 + 0.46i along a, −2.0 + 0.99i along b and 1.4 + 0.52i along c. Its lower end is set by the positive ε₁, and just beyond it ε is 0.53 + 0.68i along a. Its upper end is set by the negative ε₁, and just beyond it ε is −0.45 + 0.50i along b."]}, "run_times": {"this_property": ["r²SCAN+rVV10 single point with independent-particle optics (14 atoms, 200 k-points, 100-point k-mesh for the optics, 213 bands, k·p interpolation between the k-points): 24 s on 16 vCPUs (AMD EPYC)."]}}